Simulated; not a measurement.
{"formula": "TaCrB4", "space_group": "P6/mmm", "property": "optical response and colour of a metal", "method": {"name": "r²SCAN", "program": "dft", "known_error": "In our tests on 21 metals, its reflectance near 633 nm missed the measured one by 4 percentage points in the median, but by 19 to 28 in copper, TiN and AuAl₂, and in an earlier test by 38 in VN."}, "notes": ["The spectrum is that of independent particles, without local fields or spin–orbit coupling. The free electrons' damping isn't calculated, but taken as 0.1 eV. The transitions between bands are smeared by 0.1 eV, and their lifetimes, which would smooth peaks and dips, are left out.", "A reflectance is a flat surface's at normal incidence, and the colour is that of its mirror reflection in daylight. They and ε are means over polarisations. The film is free-standing and has that mean ε, and the sunlight is AM1.5G. The sphere is far smaller than the wavelength, and a value for a range is a mean over photon energy.", "These are the figures of the magnetic order that is given, and can change much with that order. The plasma energy and colour can be far off if the moments are false.", "The lowest plasmon is taken as the first energy at which ε₁ rises through zero with an ε₂ under 2, or under 5 if that zero is sharp. The strongest peak of energy loss can lie far higher. Over 8 eV ε₁ often grazes zero, so the plasmon can be many eV wide, and another zero could have counted. Its energy hasn't been tested against measurement.", "The remaining notes are on the crystal's structure and ground state.", "r²SCAN puts the magnetic metals Cr, Fe and Co too low in energy beside many of their compounds, so one that has been made can seem unstable, most of all where that element is among its competing phases.", "r²SCAN can give a metal moments that are too large, or that the real one lacks, and can choose the wrong order."], "structure": {"cell": {"a": 3.041, "c": 6.433}, "sites": [["Ta", "1a", 0, 0, 0], ["Cr", "1b", 0, 0, 0.5], ["B", "4h", "1/3", "2/3", 0.2618]], "relaxed_in": "r²SCAN", "starting_structure": "a calculated one from the Materials Project"}, "values": {"unscreened_plasma_energy_of_free_electrons_eV": 3.7, "least_unscreened_plasma_energy_over_polarisations_eV": 3.28, "polarisation_of_plasmon_and_onset": "across c", "lowest_plasmon_eV": 23.96, "interband_onset_eV": null, "reflectance_percent": {"450 nm": 49, "550 nm": 55, "633 nm": 63, "650 nm": 63}, "permittivity_at_633_nm": {"ε1": -6.0, "ε2": 28}, "interband_ε2": {"0.5 eV": 47, "0.75 eV": 53, "1 eV": 50, "1.25 eV": 44, "1.5 eV": 34, "2 eV": 26, "3 eV": 15, "5 eV": 8.6}, "plasmonic_quality_−ε1/ε2_at_633_nm": 0.22, "colour_CIELAB": {"L*": 80, "a*": 4, "b*": 7, "C*": 9}, "sunlight_absorbed_by_an_opaque_piece_percent": 40, "daylight_through_a_10_nm_film_percent": 23, "width_of_hyperbolic_range_eV": 0.0, "absorption_of_a_small_sphere_in_water_um2_per_um3": {"400 to 700 nm": 14, "700 to 1350 nm": 3.8}, "mean_interband_ε2_from_800_to_2500_nm": 47}, "ground_state": {"method": "r²SCAN", "program": "dft", "energy_above_hull_meV_per_atom": 7, "magnetic_order": "antiferromagnetic"}, "notes_on_the_results": {"notes": ["The free electrons' plasma energy is 3.70 eV (3.9 across c and 3.3 along c). The plasmon is given for light polarised across c, where the crystal conducts best. That polarisation's ε₁ first rises through zero at 0.58 eV, but with an ε₂ of 50 that is too damped to count as a plasmon. The lowest zero that is sharp, or has little loss, is the plasmon at 23.96 eV.", "Up to 8 eV, the mean ε₂ of the transitions between bands has a local peak of 53 at 0.7 eV. For light polarised across c, the ε₂ of the transitions between bands is already over 1 at 0.3 eV, the lowest energy that is looked at, so no onset is given. A clear window, in which it stays under 1 just above the plasmon, is looked for only where the plasmon lies under 5 eV.", "At 633 nm, depending on the polarisation, it reflects 62% across c and 65% along c, a contrast of 3 points.", "The absorption of a small sphere of it in water has no strong, clear peak between 0.5 and 5 eV, but rises to 45 μm² per μm³ by 5 eV. The sphere's plasmon needs ε₁ near −3.5 and a small ε₂.", "From 6.67 eV to 8 eV, the highest that is looked at, ε₁ is negative for one polarisation and positive for another, and that is the widest of several such stretches. But to count as hyperbolic it has to be larger in size than ε₂ in both, and no such range is 0.05 eV wide. Within that stretch it comes nearest at 6.84 eV, where ε is 2.3 + 8.6i across c and −0.82 + 8.6i along c."]}, "run_times": {"this_property": ["r²SCAN single point with independent-particle optics (12 atoms, 1,024 k-points, 99 bands, k·p interpolation between the k-points, spin-polarised): 40 s on 16 vCPUs (AMD EPYC)."]}}